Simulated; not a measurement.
{"formula": "LaTc2Al2B", "space_group": "P4/mmm", "property": "Bader charges", "method": {"name": "r²SCAN, with Bader's analysis of the density", "program": "our DFT code", "known_error": "In our tests on over 100 crystals, our DFT code's and VASP's mean charges of an element differed by 0.01 e in the median, and by about 0.3 e at most, in perchlorates, where our DFT code's match a calculation with all the electrons."}, "notes": ["A Bader charge is not an oxidation state: in a salt it's usually smaller, and in an alloy it also counts how the atoms share the space.", "Our own script averages the atoms' charges, and gives any maximum of the density on a bond between two like atoms of a non-metal or metalloid to those atoms.", "Electrons between the atoms, as in an electride, count as an atom's unless the density has a maximum there."], "caution": "The crystal's structure or ground state is in some doubt; see the notes after the results.", "structure": {"cell": {"a": 4.275, "c": 5.696}, "sites": [["La", "1a", 0, 0, 0], ["Tc", "2e", 0, 0.5, 0.5], ["Al", "2h", 0.5, 0.5, 0.2471], ["B", "1b", 0, 0, 0.5]], "relaxed_in": "r²SCAN", "starting_structure": "a calculated one from the Alexandria database"}, "values": {"mean_charges_e": {"La": 1.5, "Tc": -1.23, "Al": 0.85, "B": -0.72}, "mean_basin_volumes_Å3": {"La": 22.0, "Tc": 22.5, "Al": 13.4, "B": 10.3}}, "ground_state": {"method": "r²SCAN", "program": "our DFT code", "energy_above_hull_meV_per_atom": 1, "magnetic_order": "ferromagnetic", "kind_of_order_is_decided_in_this_method": false}, "notes_on_the_results": {"notes": ["The remaining notes are on the crystal's structure and ground state.", "The magnetic order is undecided, since the lowest states are too close to rank with confidence. DFT often gives a metal weak moments that the real one lacks, so this one's may not be real."]}, "run_times": {"this_property": ["Our DFT code, r²SCAN single point with Bader charges (6 atoms, 768 k-points, spin-polarised): 79 s on 4 vCPUs (Intel Xeon)."]}}